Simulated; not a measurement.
{"formula": "BaNpO2(PO4)·H2O", "space_group": "P2_1/c", "property": "a calculation that gave no result", "of": {"calculation": "Bader's analysis"}, "method": {"name": "Bader's analysis, for the crystal as relaxed in r²SCAN+U (U = 1 eV on Np)", "program": "dft"}, "notes": ["The remaining notes are on the crystal's structure and ground state.", "The ground state's moments on neptunium are the spins alone, without the orbital moments that spin–orbit coupling brings. The real moments on neptunium, and their order, may be quite different, or they may vanish.", "With spin–orbit coupling a gap in r²SCAN+U is usually too narrow, so it needn't be nearer the real one than the gap without.", "r²SCAN+U can choose the wrong magnetic order, or give one to a crystal that really has none."], "caution": "The crystal's structure or ground state is in some doubt; see the notes after the results.", "structure": {"cell": {"a": 6.845, "b": 7.091, "c": 13.231, "beta": 102.58}, "sites": [["Ba", "4e", 0.0716, 0.057, 0.3537], ["Np", "4e", 0.4725, 0.2299, 0.1786], ["H", "4e", 0.1079, 0.07, 0.9784], ["H", "4e", 0.1525, 0.5385, 0.3852], ["P", "4e", 0.4169, 0.7146, 0.0771], ["O", "4e", 0.0723, 0.0646, 0.9037], ["O", "4e", 0.2019, 0.2335, 0.6731], ["O", "4e", 0.2052, 0.6523, 0.0291], ["O", "4e", 0.2495, 0.7035, 0.305], ["O", "4e", 0.4265, 0.6066, 0.6455], ["O", "4e", 0.4486, 0.2372, 0.5005], ["O", "4e", 0.478, 0.0634, 0.3408]], "relaxed_in": "r²SCAN+U (U = 1 eV on Np)", "starting_structure": "a calculated one from the Materials Project"}, "ground_state": {"method": "r²SCAN+U", "program": "dft", "energy_above_hull_meV_per_atom": 0, "magnetic_order": "ferrimagnetic", "kind_of_order_is_decided_in_this_method": false}, "notes_on_the_results": {"notes": ["The DFT code has no result, since this run didn't finish.", "The remaining notes are on the crystal's structure and ground state.", "The magnetic order is undecided, since the lowest states are too close to rank with confidence.", "The gap depends on the order: in r²SCAN+U and on the same k-points, another state, with opposed spins and no net moment, has a gap that is 0.09 eV wider.", "The ground state's band edges weren't searched for again with spin–orbit coupling, so its gap with that may be too wide."]}, "run_times": {"this_calculation": ["r²SCAN+U single point with Bader charges, stopped by an error, 2 runs (48 atoms, 72 k-points, spin-polarised): 7.4 to 7.7 min each on 16 vCPUs (AMD EPYC).", "r²SCAN+U single point with Bader charges, stopped by an error (48 atoms, 72 k-points, spin-polarised): 9.6 min on 32 vCPUs (AMD EPYC).", "Together these used 9.1 vCPU-hours."]}}